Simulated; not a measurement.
{"formula": "Zn2PdF8", "space_group": "C2/m", "property": "effective masses", "method": {"name": "r²SCAN without spin–orbit coupling or phonons, as the bare bands' conductivity masses, averaged over each edge's carriers at 300 K", "program": "The DFT code and BoltzTraP2 26.3.1"}, "notes": ["A carrier's mass is the harmonic mean over directions.", "The distance to the next band is the least at one k-point, among the states within 0.1 eV of the edge.", "Coordinates of k are in the reciprocal axes of the conventional cell.", "The remaining notes are on the crystal's structure and ground state.", "In our tests on compounds of Rh, Ir, Pd, Pt or Au with oxygen or a halogen, the gap in r²SCAN was typically 30 to 50% narrower than HSE06's, which may itself be too wide."], "caution": "Some of these results are doubtful; see the notes after them.", "values": {"electron_mass_mₑ": 3.9, "electron_masses_by_direction_mₑ": {"normal to the bc plane": 2.0, "along b": 4.0, "along c": 40}, "electron_density_of_states_mass_mₑ": 8.8, "effective_density_of_conduction_states_at_300_K_per_cm3": 6.5e+20, "conduction_bottom_at": "zone-boundary point k = (1, 0, 0)", "distance_to_the_next_conduction_band_eV": 0.13, "hole_mass_mₑ": 3.9, "hole_masses_by_direction_mₑ": {"at 4° from [10−1]": 2.8, "along b": 4.6, "at 20° from the normal to the ab plane": 5.2}, "hole_density_of_states_mass_mₑ": 4.3, "effective_density_of_valence_states_at_300_K_per_cm3": 2.2e+20, "valence_top_at": "Γ", "distance_to_the_next_valence_band_eV": 0.19}, "structure": {"cell": {"a": 9.19, "b": 6.773, "c": 4.188, "beta": 91.94}, "sites": [["Zn", "4i", 0.3791, 0, 0.2353], ["Pd", "2a", 0, 0, 0], ["F", "4i", 0.1687, 0, 0.2823], ["F", "4i", 0.4025, 0, 0.7369], ["F", "8j", 0.103, 0.2026, 0.7774]], "relaxed_in": "r²SCAN", "starting_structure": "a calculated one from the Alexandria database"}, "ground_state": {"method": "r²SCAN", "program": "dft", "energy_above_hull_meV_per_atom": 58, "magnetic_order": "none"}, "notes_on_the_results": {"notes": ["The gap of these bands, 2.04 eV, is well under HSE06's with spin–orbit coupling, 3.72, so their edges may be other states than the real ones, or have other shapes."], "on_the_method": {"known_error": "We have no test on bands as narrow as its electrons' and holes', whose masses depend strongly on the functional, and whose real carriers often hop as small polarons."}}, "run_times": {"this_property": ["r²SCAN single point with band energies (11 atoms, 80 k-points, bands at 113 k-points): 16 s on 4 vCPUs (AMD EPYC).", "r²SCAN single point with band energies, 4 runs (11 atoms, 80 k-points): from 7 s to 11 s (both of those: bands at 320 k-points) on 16 vCPUs (AMD EPYC), summing to 36 s.", "BoltzTraP2, band interpolation and Boltzmann transport (11 atoms, 6 bands, 643 irreducible k-points): 12 s on 4 vCPUs (AMD EPYC).", "Together these used 11 vCPU-minutes."]}}